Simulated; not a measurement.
{"formula": "Mg8Pd2Pt", "space_group": "Immm", "property": "optical response and colour of a metal", "method": {"name": "r²SCAN", "program": "dft", "known_error": "In our tests on 21 metals, its reflectance near 633 nm missed the measured one by 4 percentage points in the median, but by 19 to 28 in copper, TiN and AuAl₂, and in an earlier test by 38 in VN."}, "notes": ["The spectrum is that of independent particles, without local fields or spin–orbit coupling. The free electrons' damping isn't calculated, but taken as 0.1 eV. The transitions between bands are smeared by 0.1 eV, and their lifetimes, which would smooth peaks and dips, are left out.", "A reflectance is a flat surface's at normal incidence, and the colour is that of its mirror reflection in daylight. They and ε are means over polarisations. The film is free-standing and has that mean ε, and the sunlight is AM1.5G. The sphere is far smaller than the wavelength, and a value for a range is a mean over photon energy. The dip is the lowest clear local minimum from 390 to 750 nm, and its place is only rough.", "The lowest plasmon is taken as the first energy at which ε₁ rises through zero with an ε₂ under 2, or under 5 if that zero is sharp. The strongest peak of energy loss can lie far higher. Over 8 eV ε₁ often grazes zero, so the plasmon can be many eV wide, and another zero could have counted. Its energy hasn't been tested against measurement."], "structure": {"cell": {"a": 4.401, "b": 7.249, "c": 12.588}, "sites": [["Mg", "4g", 0, 0.3053, 0], ["Mg", "4i", 0, 0, 0.1432], ["Mg", "8l", 0, 0.2208, 0.3442], ["Pd", "4j", 0.5, 0, 0.3081], ["Pt", "2b", 0, 0.5, 0.5]], "relaxed_in": "r²SCAN", "starting_structure": "a calculated one from the Alexandria database"}, "values": {"unscreened_plasma_energy_of_free_electrons_eV": 5.42, "least_unscreened_plasma_energy_over_polarisations_eV": 3.93, "polarisation_of_plasmon_and_onset": "along a", "lowest_plasmon_eV": 12.68, "interband_onset_eV": null, "reflectance_percent": {"450 nm": 60, "550 nm": 61, "633 nm": 78, "650 nm": 80}, "permittivity_at_633_nm": {"ε1": -13, "ε2": 7.4}, "dip_in_reflectance": {"wavelength_nm": 520, "reflectance_percent": 55}, "interband_ε2": {"0.5 eV": 107, "0.75 eV": 75, "1 eV": 42, "1.25 eV": 27, "1.5 eV": 16, "2 eV": 6.9, "3 eV": 7.6, "5 eV": 3.0}, "plasmonic_quality_−ε1/ε2_at_633_nm": 1.8, "colour_CIELAB": {"L*": 84, "a*": 10, "b*": 5, "C*": 11}, "sunlight_absorbed_by_an_opaque_piece_percent": 25, "daylight_through_a_10_nm_film_percent": 41, "width_of_hyperbolic_range_eV": 0.0, "absorption_of_a_small_sphere_in_water_um2_per_um3": {"400 to 700 nm": 25, "700 to 1350 nm": 2.4}, "mean_interband_ε2_from_800_to_2500_nm": 49}, "ground_state": {"method": "r²SCAN", "program": "dft", "energy_above_hull_meV_per_atom": 32, "magnetic_order": "none"}, "notes_on_the_results": {"notes": ["The free electrons' plasma energy is 5.42 eV (6.2 along a, 5.9 along b and 3.9 along c). The plasmon is given for light polarised along a, where the crystal conducts best. With the transitions between bands, the lowest plasmon lies at 12.68 eV, where that polarisation's ε₁ rises through zero and ε₂, with the free electrons' part, is 0.75.", "Up to 8 eV, the mean ε₂ of the transitions between bands has a local peak of 10 at 2.5 eV. For light polarised along a, the ε₂ of the transitions between bands is already over 1 at 0.3 eV, the lowest energy that is looked at, so no onset is given. A clear window, in which it stays under 1 just above the plasmon, is looked for only where the plasmon lies under 5 eV.", "At 633 nm, depending on the polarisation, it reflects 82% along a, 77% along b and 76% along c, a contrast of 6 points.", "The absorption of a small sphere of it in water has no strong, clear peak between 0.5 and 5 eV, but rises to 172 μm² per μm³ by 5 eV. The sphere's plasmon needs ε₁ near −3.5 and a small ε₂."]}, "run_times": {"this_property": ["r²SCAN single point with independent-particle optics (11 atoms, 300 k-points, 150-point k-mesh for the optics, 144 bands, k·p interpolation between the k-points): 1.9 min on 4 vCPUs (AMD EPYC)."]}}